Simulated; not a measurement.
{"formula": "HfTiO4", "space_group": "I4_1/a", "property": "elastic stiffness", "method": {"name": "r²SCAN, from the stresses under strains of about 1% with the atoms relaxed, at 0 K", "program": "dft", "known_error": "In our tests of r²SCAN on semiconductors and insulators without moments, the bulk modulus was typically 6% from the measured one (167 crystals), and the shear modulus 4%, mostly too high (57)."}, "notes": ["The constants are the independent ones, in Voigt's notation, with x along a and y in the plane of a and b.", "The values leave out spin–orbit coupling.", "The remaining notes are on the crystal's structure and ground state.", "In a wide-gap oxide of Ti, V, Nb, Ta, Mo or W, the gap in r²SCAN is typically 0 to 15% below the measured edge of absorption, by our tests."], "structure": {"origin_choice": 2, "cell": {"a": 4.944, "c": 10.421}, "sites": [["Hf", "4a", 0, 0.25, 0.125], ["Ti", "4b", 0, 0.25, 0.625], ["O", "16f", 0.1862, 0.0172, 0.2885]], "relaxed_in": "r²SCAN", "starting_structure": "a calculated one from the Alexandria database"}, "values": {"bulk_modulus_GPa": null, "shear_modulus_GPa": null, "young_modulus_GPa": null, "poisson_ratio": null, "elastically_stable": false, "elastic_constants_GPa": {"C11": 414, "C12": 176, "C13": 120, "C33": 326, "C44": 35.4, "C66": -50.7, "C16": 58.7}, "density_g_per_cm3": 7.57}, "measured": ["Measured on HfTiO4 (Pbcn): density 7.21 g/cm³."], "ground_state": {"method": "r²SCAN", "program": "dft", "energy_above_hull_meV_per_atom": 19, "magnetic_order": "none"}, "notes_on_the_results": {"notes": ["The crystal is mechanically unstable, and has no moduli: a strain in the proportions ε₁ = −0.2, ε₂ = 0.2, ε₆ = 1 lowers its energy."]}, "run_times": {"this_property": ["r²SCAN relaxation in a fixed cell for the elastic constants, 4 runs (12 atoms, 144 k-points, 5 steps): 9 to 18 s each on 16 vCPUs (AMD EPYC), summing to 49 s.", "r²SCAN relaxation in a fixed cell for the elastic constants (12 atoms, 144 k-points, 1 step): 8 s on 4 vCPUs (AMD EPYC).", "Together these used 14 vCPU-minutes."]}}